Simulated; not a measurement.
{"formula": "K3V3O8", "space_group": "P-3m1", "property": "refractive index and optical absorption", "method": {"name": "r²SCAN+U by independent particles, moved to HSE06's gap, without excitons, local fields, phonons or spin–orbit coupling", "program": "dft", "known_error": "We have no test on magnets, and in our tests on 54 other crystals with direct gaps over 1.2 eV, it missed the refractive index measured below the gap by 3% on average."}, "notes": ["In a magnet one shift for all transitions is crude, and those within an ion's own shell, which colour many such crystals, are missing.", "The onsets share the error of HSE06's gap. In our tests on seven magnetic oxides of Ti or V, HSE06's gap was 0.9 to 2.2 eV wider than the measured one.", "The remaining notes are on the crystal's structure and ground state.", "The measured crystal that matches it was made under high pressure, and may be only metastable at normal pressure.", "In our tests on oxides, the gap in r²SCAN with a U missed measured ones by 0.5 eV on average, and was about as often too wide as too narrow.", "r²SCAN+U can choose the wrong magnetic order, or give one to a crystal that really has none."], "caution": "Some of these results are doubtful; see the notes after them.", "structure": {"cell": {"a": 5.641, "c": 7.375}, "sites": [["K", "1a", 0, 0, 0], ["K", "2d", "1/3", "2/3", 0.3152], ["V", "1b", 0, 0, 0.5], ["V", "2d", "1/3", "2/3", 0.743], ["O", "2d", "1/3", "2/3", 0.9662], ["O", "6i", 0.1667, 0.8333, 0.6608]], "relaxed_in": "r²SCAN+U (U = 1 eV on V)", "starting_structure": "a measured one from the Crystallography Open Database"}, "values": {"refractive_index_at_long_wavelengths": 1.96, "electronic_permittivity": 3.84, "refractive_index_at_589_nm": 2.03, "refractive_index_at_589_nm_by_polarisation": {"across c": 2.03, "along c": 2.04}, "birefringence_at_long_wavelengths": 0.024, "birefringence_at_589_nm": 0.008, "abbe_number": 16, "onset_of_direct_absorption_at_1_per_μm_eV": 2.92, "onset_above_band_gap_eV": 0.09, "onset_of_direct_absorption_at_10_per_μm_eV": 3.71, "direct_absorption_at_589_nm_per_μm": 0, "efficiency_of_an_ideal_solar_cell_0.5_μm_thick_by_direct_absorption_percent": 3.4}, "ground_state": {"method": "r²SCAN+U", "program": "dft", "energy_above_hull_meV_per_atom": 0, "magnetic_order": "antiferromagnetic"}, "notes_on_the_results": {"notes": ["Every transition is moved up by 1.41 eV, which makes the least direct gap 2.84 eV, as in HSE06. That is also its band gap, to within 0.02 eV.", "The transition across r²SCAN+U's least direct gap is forbidden or nearly so: its Kane energy 2|p|²/m is under 0.01 eV. The first transition at that point whose mean Kane energy is 1 eV or more lies 2.82 eV higher.", "Some polarisation reaches 1 per μm at 2.85 eV, but from 3.24 to 3.54 eV none does, and only at 3.70 eV do they all. By axis, it is first reached at 2.88 eV across c and 3.03 eV along c. In between, the strongest absorption falls back to 0.00 per μm, at 3.42 eV.", "Up to 10 eV, the mean ε₂, smoothed, has 5 peaks, of which the lowest in energy and the most prominent are 2.6 at 3.9 eV, 4.7 at 5.8 eV, 4.0 at 6.8 eV and 4.2 at 9.7 eV.", "Sunlight (AM1.5G) offers 2.9 mA/cm² above the band gap of 2.83 eV, of which a film 500 nm thick on a mirror, with no reflection at its front, absorbs 1.5. With only the radiative loss of a perfect absorber with that gap, a film's efficiency would be 3.4%.", "The order of its spins splits polarisations that the given structure makes alike, so the spread of the onsets is unsure, and the birefringence may owe something to that order.", "A weaker band lies below the main absorption, and the onset at 1 per μm may be either's."]}, "run_times": {"this_property": ["HSE06 single point with band energies (28 atoms, 30 k-points, bands at 6 k-points, spin-polarised): 1.8 min on 16 vCPUs (AMD EPYC).", "r²SCAN+U single point with independent-particle optics, 2 runs (28 atoms, 144 k-points, spin-polarised): 48 s (1 k-point for the optics, 67 empty bands) and 29 min (116 empty bands) on 16 vCPUs (AMD EPYC).", "Together these used 8.3 vCPU-hours."]}}